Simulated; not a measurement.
{"formula": "WMoS4", "space_group": "Cmm2", "property": "point defect", "of": {"defect": "Re on Mo's site"}, "method": {"name": "HSE06 supercell at one k-point, with the atoms held where r²SCAN+rVV10 left them after a search in PBEsol, and corrected for its size", "program": "VASP 6.6.1, with our DFT code for the band gap and the permittivities, and pydefect 0.10.1 for the correction", "known_error": "Twenty donors' levels were 0.13 eV from measured ones on average, but the eight deeper than 0.1 eV were 0.3 off and the worst 1.2."}, "notes": ["Charges from +3 to −1 were calculated, in a supercell of 48 atoms whose images lie 9.6 Å apart. There, at one mean-value k-point, away from Γ, VASP relaxed 13 defect structures with PBEsol, and then, with r²SCAN+rVV10, the best at each charge that the defect held. A relaxation stops, often at its first step in the second functional, once it is predicted to gain under 4 meV more in the first or 8 meV in the second, and that gain is counted. One that runs out of steps may have up to 50 meV left. The size correction (after Kumagai and Oba) uses a static permittivity of 5.3 to 14.0 by axis."], "caution": "Some of these results are doubtful; see the notes after them.", "values": {"stable_charges": null, "transition_levels": null}, "structure": {"cell": {"a": 3.179, "b": 12.644, "c": 5.488}, "sites": [["W", "2a", 0, 0, 0], ["Mo", "2b", 0, 0.5, 0.4978], ["S", "4e", 0, 0.1233, 0.3318], ["S", "4e", 0, 0.3769, 0.833]], "relaxed_in": "r²SCAN+rVV10", "starting_structure": "a calculated one from the Open Quantum Materials Database"}, "ground_state": {"method": "r²SCAN+rVV10", "program": "our DFT code", "energy_above_hull_meV_per_atom": 3, "magnetic_order": "none"}, "notes_on_the_results": {"notes": ["VASP then ran HSE06 on three of the defect's structures and on the perfect cell, with the atoms held. Those are the states that were stable in r²SCAN or might become so, and the hybrid hasn't tested any other charge. The valence-band top is the perfect cell's highest level, moved by r²SCAN's step from its k-point to the true top, and the gap of 1.5 eV is HSE06's by our DFT code. These values leave out spin–orbit coupling, which narrows the ground state's gap by 0.05 eV.", "Its levels in HSE06 aren't settled, since not every run finished soundly.", "Counting from the valence-band top, the study from r²SCAN+rVV10's energies, in the same gap, has (+1/0) at 1.27 eV.", "These further numbers aren't settled. HSE06 has only a state at a charge of +1, and so no level.", "The remaining notes are on the crystal's structure and ground state.", "At its size, the gap in r²SCAN+rVV10 is typically 20 to 40% too narrow, by our tests, and can be under half the real one."]}, "run_times": {"this_property": ["Our DFT code, r²SCAN single point, 2 runs (6 atoms): 5 s (120 k-points) and 9 s (360 k-points) on 4 vCPUs (AMD EPYC).", "Our DFT code, r²SCAN single point with band energies, 4 runs (6 atoms): from 6 s (120 k-points, bands at 35 k-points) to 8 s (162 k-points, bands at 4 k-points) on 4 vCPUs (AMD EPYC), summing to 30 s.", "Our DFT code, HSE06 single point with band energies (6 atoms, 162 k-points, bands at 3 k-points): 60 s on 16 vCPUs (AMD EPYC).", "Our DFT code, r²SCAN DFPT Γ-point phonons, permittivity and Born charges with their ground state (6 atoms, 160 k-points, further k-points of its own for the field's response): 25 s on 16 vCPUs (AMD EPYC).", "pydefect, finite-size charge corrections, 14 runs: 2 to 4 s each on 4 vCPUs (AMD EPYC), summing to 41 s.", "Its runs, timed or not, include those on the perfect crystal, and the semilocal search for the defect's structures."]}}